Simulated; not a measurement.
{"formula": "CsRbOsF6", "space_group": "P312", "property": "magnetic ground state among collinear orders", "method": {"name": "r²SCAN", "program": "dft", "known_error": "On insulators without a U in our tests, it told rightly whether a magnet has a net moment or is an antiferromagnet in 124 of 135, missed measured ordered moments by 0.4 μB on average, and gave an order to 9 of 22 that really have none. Its competing phases and elements may have used any of our builds. Put on one zero, their energies agreed within 0.13 meV per atom in nine of ten, but about one magnetic run in fifty ended in another state."}, "notes": ["The moments are spins alone, and a site's is that within a sphere whose radius is about 0.4 of its atom's shortest bond. That holds only a third to three quarters of a 4d or 5d ion's spin.", "The values with spin–orbit coupling rest on a further run, with no atom moved and the spins started along c. All the others leave it out.", "The magnetic orders were compared without spin–orbit coupling, which is strong on Os, and can change which is lowest."], "caution": "Some of these results are doubtful; see the notes after them.", "structure": {"cell": {"a": 6.516, "c": 5.696}, "sites": [["Cs", "1a", 0, 0, 0], ["Rb", "1d", "1/3", "2/3", 0.5], ["Os", "1f", "2/3", "1/3", 0.5], ["F", "6l", 0.4206, 0.0889, 0.6978]], "relaxed_in": "r²SCAN", "starting_structure": "a calculated one from the Alexandria database"}, "values": {"magnetic_order": "ferromagnetic", "kind_of_order_is_decided_in_this_method": false, "net_moment_μB_per_formula_unit": 2.0, "magnetisation_T": 0.11, "site_moments_μB": {"Os": 1.03, "F": [0.07, 0.04]}, "with_spin_orbit": {"sizes_of_spin_moments_μB": {"Os": 0.96}, "net_spin_moment_μB_per_formula_unit": 1.88}, "without_it_on_the_same_k_points": {"sizes_of_spin_moments_μB": {"Os": 1.03}, "net_spin_moment_μB_per_formula_unit": 2.0}, "list_of_orders_from_another_structure_or_filling": [{"order": "spins opposed in all of the Os–Os pairs at 5.70 Å and all at 6.50 Å", "energy_meV_per_magnetic_atom": -0.1}, {"order": "spins opposed in all of the Os–Os pairs at 5.70 Å and none at 6.50 Å", "energy_meV_per_magnetic_atom": -0.1}, {"order": "spins opposed in none of the Os–Os pairs at 5.70 Å and half at 6.50 Å", "energy_meV_per_magnetic_atom": 0.0}, {"order": "parallel spins", "energy_meV_per_magnetic_atom": 0}]}, "ground_state": {"method": "r²SCAN", "program": "dft", "energy_above_hull_meV_per_atom": 67}, "notes_on_the_results": {"notes": ["By their coarse meshes of k-points, the list's energies can be several meV off.", "The runs in the list of orders had another structure, spin state or filling of the orbitals than the ground state, so their energies don't measure the coupling of its spins.", "The lowest orders that were compared lie within 1 meV per magnetic atom of each other, so in this method the crystal would order only below about 10 K, if at all, unless other pairs of spins couple more strongly.", "The magnetic order is undecided, since the lowest states are too close to rank with confidence. One of them has opposed spins and no net moment, and the values are for another.", "No state is clearly lower than this one, of those found from 13 collinear starts. The list's distances and energies, per Os, are from rougher runs with fewer k-points, on one structure close to the final one. With the two compared states relaxed and with the full k-points, the best other state lies 0.1 meV per Os lower. That is so slight that parallel spins are shown by convention. The list leaves out further states, from 0.0 up.", "Parallel spins gain 182 meV per Os on leaving the crystal's symmetry, under which the electrons share a degenerate level's orbitals equally. That comes from filling some of those orbitals rather than others, together with the distortion, and mostly from the filling if the atoms hardly move.", "A distortion to a lower symmetry strains the crystal by up to 0.6% and shifts atoms by up to 0.05 Å, which is averaged out in the structure that is given. Before that averaging, Os has 6 F (2 at 1.94, 2 at 1.95 and 2 at 1.98 Å).", "Without a U, the gap in r²SCAN of a compound with moments on an open d shell can be several times too narrow.", "By the formula's charges, its Os has four 5d electrons, and in an octahedron spin–orbit coupling usually leaves such an ion with no moment (J = 0). So the real crystal may well have no moments on Os, and no order of them. In our tests K₂OsBr₆ and Ba₂YIrO₆ kept their moments even with the coupling, though both are really non-magnetic (Warzanowski et al., doi:10.1103/PhysRevB.108.125120, 2023; and Hammerath et al., arXiv:1707.06027, 2017)."]}}